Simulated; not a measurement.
{"formula": "Ti2VCl6", "space_group": "C2/m", "property": "orbital make-up of the electronic states", "method": {"name": "r²SCAN+U+rVV10 (U = 1.4 eV on Ti and 1 eV on V), with Löwdin's projections of the states", "program": "our DFT code", "known_error": "In our tests on eleven compounds of Cr to Ni, VASP's U, which acts on other orbitals than our DFT code's, gave the d states 1 to 9 points more of the valence edge, in one made the lowest empty state another band's, and moved the d states' centre up by up to 0.4 eV and the anion's p down by up to 0.6 in the five where those were compared, while another choice of orbitals often changes a share by 10 to 60% of itself."}, "notes": ["Our DFT code projects the states on free atoms' orbitals, made orthogonal by Löwdin's method, and our own script averages over energy, so counts and shares are approximate.", "A shell's centre is the mean energy of the middle 80% of its filled states, over all its element's atoms, and its marks are the means around their 10% and 90% points. Its count includes its share of the bonds, so a formally empty shell has one too.", "Energies are from the valence-band top, and states are counted down to −17 eV. A shell may have gaps between its marks, so its centre is a mean and needn't be a level. Weight in a distant band can pull a mark far out, and the centre too.", "The U lowers the filled states of the shell that it acts on and raises the empty ones, so these figures depend on its size.", "The shares of the highest filled and the lowest empty state are means over any states that are degenerate with them. Those within 0.3 eV can differ, since a flatter band nearby can outweigh that state.", "The rest of the states lies in shells that aren't named, such as most elements' outer s, or in no orbital, as between the atoms. Most metals' empty p shells aren't projected on, so their neighbours' counts and shares take in part of that weight.", "The remaining notes are on the crystal's structure and ground state.", "In our tests on five chlorides and bromides, the gap in r²SCAN with a U was up to 1.5 eV too narrow.", "r²SCAN+U+rVV10 can choose the wrong magnetic order, or give one to a crystal that really has none."], "caution": "The crystal's structure or ground state is in some doubt; see the notes after the results.", "structure": {"cell": {"a": 13.153, "b": 3.684, "c": 8.611, "beta": 104.17}, "sites": [["Ti", "4i", 0.3338, 0, 0.6689], ["V", "2a", 0, 0, 0], ["Cl", "4i", 0.0285, 0, 0.2975], ["Cl", "4i", 0.3033, 0, 0.3635], ["Cl", "4i", 0.3679, 0, 0.9745]], "relaxed_in": "r²SCAN+U+rVV10 (U = 1.4 eV on Ti and 1 eV on V)", "starting_structure": "a calculated one from the Alexandria database"}, "values": {"filled_shells": {"Ti 3d": {"electrons_per_atom": 2.7, "centre_eV": -1.44, "lower_mark_eV": -6.3, "upper_mark_eV": -0.1}, "V 3d": {"electrons_per_atom": 3.6, "centre_eV": -1.63, "lower_mark_eV": -5.1, "upper_mark_eV": -0.7}, "Cl 3p": {"electrons_per_atom": 5.5, "centre_eV": -4.61, "lower_mark_eV": -5.8, "upper_mark_eV": -3.6}}, "shares_within_0.3_eV_of_the_valence_band_top_percent": {"Ti 3d": 89, "Cl 3p": 9, "V 3d": 1, "the rest": 2}, "shares_within_0.3_eV_of_the_conduction_band_bottom_percent": {"Ti 3d": 91, "Cl 3p": 4, "V 3d": 2, "the rest": 3}, "shares_of_the_highest_filled_state_percent": {"Ti 3d": 91, "Cl 3p": 8, "the rest": 1}, "shares_of_the_lowest_empty_state_percent": {"Ti 3d": 85, "V 3d": 5, "Cl 3p": 4, "the rest": 6}}, "ground_state": {"method": "r²SCAN+U+rVV10", "program": "our DFT code", "energy_above_hull_meV_per_atom": 1, "magnetic_order": "antiferromagnetic"}, "notes_on_the_results": {"notes": ["The remaining notes are on the crystal's structure and ground state.", "The crystal's relaxation moved far from the starting structure.", "The electrons with a U may settle in several states, and this is the lowest that a search found in this cell."]}, "run_times": {"this_property": ["Our DFT code, r²SCAN+U+rVV10 single point with density of states (18 atoms, 7×7×7 k-mesh, 16×16×16 k-mesh for the density of states, spin-polarised): 9.4 min on 16 vCPUs (Intel Xeon)."]}}